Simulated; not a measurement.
{"formula": "K3YF6", "space_group": "P2_1/c", "property": "relaxed structure and ground state", "method": {"name": "rev-vdW-DF2", "program": "VASP 6.6.1", "in_general": "The crystal is relaxed with density functional theory in VASP, a plane-wave PAW code, using rev-vdW-DF2, a nonlocal van der Waals functional, with spin. DFT starts from a learned potential's guess (PET-MAD or PET-OMat) where that lies near the starting structure, and from the starting structure too where the guess goes far. A few collinear magnetic orders are tried wherever a moment survives, and the relaxation keeps the starting symmetry unless such an order lowers it. All this is at 0 K, for perfectly ordered crystals, without zero-point energy, spin–orbit coupling or a Hubbard U. VASP gives the energies, forces and stresses, and our own optimiser moves the atoms and the cell, with the stress corrected for the finite cutoff."}, "structure": {"cell": {"a": 6.302, "b": 6.589, "c": 10.855, "beta": 124.18}, "sites": [["K", "2a", 0, 0, 0], ["K", "4e", 0.2234, 0.0557, 0.7432], ["Y", "2d", 0.5, 0, 0.5], ["F", "4e", 0.1693, 0.1786, 0.4488], ["F", "4e", 0.2525, 0.7315, 0.4234], ["F", "4e", 0.3967, 0.0629, 0.2752]], "relaxed_in": "rev-vdW-DF2", "starting_structure": "a calculated one from the Materials Project", "before_relaxation": {"space_group": "P2_1/c", "cell": {"a": 6.282, "b": 6.567, "c": 10.779, "beta": 124.17}, "sites": [["K", "2a", 0, 0, 0], ["K", "4e", 0.2237, 0.0563, 0.7431], ["Y", "2d", 0.5, 0, 0.5], ["F", "4e", 0.1695, 0.1776, 0.4501], ["F", "4e", 0.252, 0.7318, 0.4235], ["F", "4e", 0.3944, 0.0634, 0.2741]]}}, "values": {"volume_Å3_per_atom": 18.65, "density_g_per_cm3": 2.85, "formation_energy_eV_per_atom": -3.459, "band_gap_eV": 6.52, "least_direct_gap_eV": 6.62, "magnetic_order": "none"}, "notes_on_the_results": {"notes": ["Relaxed K₃YF₆: space group P2_1/c, 20 atoms in the primitive cell, 18.65 Å³ per atom, 2.85 g/cm³", "Neighbours: K1 has 6 F (2 at 2.57, 2 at 2.64 and 2 at 2.65 Å) [KF₆ octahedron, angles 83 to 97°]. K2 has 8 F at 2.63 to 3.45 Å [1 more F at 3.88 Å]. Y has 6 F (4 at 2.18 and 2 at 2.19 Å) [YF₆ octahedron]. F1 has 1 Y at 2.18 Å and 4 K (2 at 2.57 to 2.66 and 2 at 3.00 to 3.12 Å). F2 has 1 Y at 2.19 Å and 4 K (2 at 2.65, 1 at 2.85 and 1 at 3.45 Å). F3 has 1 Y at 2.18 Å and 3 K (1 at 2.63, 1 at 2.64 and 1 at 2.68 Å). The shortest K–K distance is 3.65 Å and K–Y 3.73 Å.", "Formation energy: −3.459 eV per atom, from bcc K (space group Im-3m), hcp Y (space group P6_3/mmc) and F₂ molecules.", "Magnetism: no moments survive from a start with parallel spins.", "Band gap (rev-vdW-DF2): 6.52 eV, indirect, from the zone-boundary point k = (0.5, 0, 0) to Γ. The least direct gap is 6.62 eV, at Γ. Here k is in the reciprocal axes of the conventional cell."]}, "run_times": {"this_calculation": ["VASP, rev-vdW-DF2 single point, 2 runs (20 atoms): 2.0 min (18 k-points, spin-polarised, light settings) and 2.7 min (60 k-points) on 32 vCPUs (AMD EPYC).", "The learned potential PET-OMat, finite-difference Hessian to precondition DFT's relaxation (20 atoms): 11 s on 4 vCPUs (AMD EPYC).", "VASP, rev-vdW-DF2 relaxation (20 atoms, 18 k-points, 3 steps): 2.8 min on 32 vCPUs (AMD EPYC).", "VASP, rev-vdW-DF2 single point with band energies (20 atoms, 24 k-points, bands at 124 k-points): 7.7 min on 32 vCPUs (AMD EPYC).", "Together these used 8.1 vCPU-hours."]}}